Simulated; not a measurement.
{"fragment": "Si2H6", "formula": "Si2H6", "covered_by": "CH2CHCH2*, 7 in the cell, or 6.3 a nm²", "face": "CoSi₂(111)", "about": "Part of a network of reactions for the thermal atomic layer deposition of CoSi2 on itself. The slab was cut from the crystal at rev-vdW-DF2's lattice (a = 5.349 Å), and is 10.7 Å thick, with its lowest 50% of atoms held and Si outermost. In rev-vdW-DF2 it had the lowest surface energy of 18 endings of 9 low-index faces that aren't polar, each in its smallest cell, at chemical potentials midway between those of the film's equilibria with its two neighbouring solids. In rev-vdW-DF2's tests of this slab with Cl, CO and an adatom, a finer k-mesh than the energies' moved an energy of adsorption by up to 0.02 eV (1.6%), a wider cell (where the site was the same) by 0.01 eV (1.2%), and more held layers by 0.09 eV (7.5%), where the percentages are of those energies' mean size.", "method": "Plane-wave PAW DFT in our DFT code. rev-vdW-DF2 made the structures and vibrations, from starts that learned potentials proposed, and r²SCAN+rVV10, optB88-vdW and RPBE are single points on those structures. optB88-vdW is close kin to rev-vdW-DF2, so their agreement shows little. RPBE has no dispersion, so it binds large fragments too weakly, to the slab and to each other. A star marks what is adsorbed. Energies are electronic, with no zero-point energy unless they say so. PET-MAD ran with D3 dispersion. The slab is Co36Si72, with its lowest 54 atoms held, in a cell of 1.12 nm² by 32.5 Å, with a dipole correction. Its k-mesh is 2×2 shifted for structures and 3×3 shifted for energies, which are extrapolated from a Gaussian smearing of 0.2 eV. Each energy had a search for lower electronic states. rev-vdW-DF2's also tested for a magnet, and the other methods have spin only where it found one. In a bond or a structure the slab's atoms are marked (s) and the layer's (l), and z is from the slab's highest atom under the layer alone. Atoms count as bonded within 1.22 times the sum of their covalent radii plus 0.1 Å, and hollows of different stacking aren't told apart. Wavenumbers are with the slab held still, so by the reduced mass the stretch of a bond to one of its atoms is too low, by up to about half where that atom is much the lighter. The layer is held still too, so the stretch of a heavy atom's bond to one of its light atoms can be several times too low. The layer's copies are spectators, and whatever the equation names is added to them. Every structure has that same count, which stay whole on the slab but are arranged anew, and its energy is taken against the layer alone, as its own search arranged it, which needn't be the lowest way. What is added can squeeze the spectators into the rest of a small cell, which can cost more than on a wide face at this coverage. Only a metal atom that is added, bare or in a complex, may bond to spectators, and not if one of its ligands is their like. Any other bond to one counts as another species, and so as another step. Whether such a layer would form, or last at a process's temperature, isn't tested here.", "the_layer_alone_in_rev-vdW-DF2": {"copies_by_their_bonds": {"C to 1 Si": 5, "C to 1 Co; C to 1 Si (×2)": 2}, "it_rebuilds_the_face": "It moves atoms of the slab by up to about 0.9 Å."}, "known_errors": ["Against 9 binding energies of H, O and small molecules on Ru, Rh and Ir, derived from measurements, the mean absolute error was 0.33 eV (29% of the mean size) in rev-vdW-DF2, 0.49 (43%) in r²SCAN+rVV10, 0.33 (29%) in optB88-vdW and 0.29 (25%) in RPBE. In rev-vdW-DF2, all of them were too strong. RPBE's error is mostly that of NH₃ and two alkanes, which it binds too weakly or not at all. In rev-vdW-DF2, 7 differences between them of over 0.2 eV (0.61 on average) were 25% off, and 100% had the right sign. So rev-vdW-DF2 missed our pass mark (0.2 eV and 25%, with differences under 50% off and 85% right in sign). Trends between faces are barely tested. No measured case had a halogen, a precursor or a large ligand, or was on Mo or a compound.", "That check is of clean faces. Among spectators only two values were checked, water's binding among O on Ru and CO's barrier to burning among O on Rh (with 0.44 of a layer, against the measured 0.5), and the mean absolute error was 0.18 eV (20% of the mean size) in rev-vdW-DF2, 0.33 (37%) in r²SCAN+rVV10, 0.18 (21%) in optB88-vdW and 0.27 (30%) in RPBE. These are too few for a pass.", "A lower arrangement may exist. A fragment that is no step's reactant has seldom had such a start.", "Of 161 random states and tops on covered faces, a search twice as long from another seed found one lower by over 0.1 eV for 29 (18%), by 1.12 eV at most, and only a higher one for 25. It found one for 1 of the 2 that had none.", "In 14 random cases with no spin in the narrower cells, VASP's r²SCAN+rVV10 gave the saddles' heights over their two ends within 0.008 eV of this program's on average (1.0% of their mean size), and 0.04 eV at worst."], "search": "The learned potential PET-MAD relaxed 112 starts, and then 64 changes to the lowest. The starts brought the free molecule down onto the layer or into a hole in it, or took its poses from the clean face, so a lower form may lie behind a barrier. Some were set aside, as two spectators came within bonding distance (13 starts); a spectator broke up (5 starts); a spectator rose out of contact with the slab (2 starts). Another learned potential relaxed the lowest again. DFT relaxed 4 of the proposed structures.", "reaction": "Si2H6(g) → Si2H6*", "its_energy_eV": {"covered": {"rev-vdW-DF2": -0.37, "r²SCAN+rVV10": -0.35, "optB88-vdW": -0.52, "RPBE": 0.19, "range": "0.71 eV, 199% of their mean size (0.17 eV without RPBE)", "signs": "differ, but only by RPBE's"}, "clean": {"rev-vdW-DF2": -0.35, "r²SCAN+rVV10": -0.33, "optB88-vdW": -0.43, "RPBE": 0.19}}, "rise_from_the_clean_face_eV": {"rev-vdW-DF2": -0.02, "r²SCAN+rVV10": -0.02, "optB88-vdW": -0.09, "RPBE": 0.0, "range": "0.09 eV, of values near zero (0.07 eV without RPBE)", "signs": "too near zero to tell"}, "in_rev-vdW-DF2": {"bonded": "it lies clear of the slab", "bonded_on_the_clean_face": "no bond to the slab", "bonds_to_the_slab_Å": "none, and the nearest contact is 4.57 Å", "own_bonds_Å": {"Si1–H2": 1.49, "Si1–H3": 1.5, "Si1–H4": 1.49, "Si1–Si5": 2.34, "Si5–H6": 1.49, "Si5–H7": 1.49, "Si5–H8": 1.5}, "bader_charge_e": 0.01, "bader_charges_e": {"Si1": 1.94, "H2": -0.65, "H3": -0.64, "H4": -0.64, "Si5": 1.94, "H6": -0.64, "H7": -0.64, "H8": -0.65}, "work_function_eV": {"the_layer_alone": 4.17, "with_it": 4.2}, "wavenumbers_cm-1": "34 36 49 55 61 100 152 357 370 420 603 608 805 882 901 912 918 927 2135 2141 2150 2156 2163 2192", "to_the_nearest_spectators_Å": ["H7–H(l) 2.21", "H7–H(l) 2.64", "Si5–H(l) 3.29"], "structure_Å": "Si1 0.00 0.00 6.05; H2 -0.52 0.14 7.45; H3 -1.01 0.57 5.11; H4 1.26 0.79 5.93; Si5 0.41 -2.25 5.54; H6 1.62 -2.75 6.27; H7 0.63 -2.41 4.07; H8 -0.76 -3.10 5.93; H(l) 1.60 -3.00 2.18; H(l) -0.53 -0.59 2.54; H(l) -2.66 -2.34 4.39"}, "notes_on_the_results": {"doubts": ["Si2H6*, with the layer, moves an atom of the slab by about 0.92 Å, so it doesn't simply lie on the face as that was cut."]}, "run_times": ["a search for a fragment's layers with the learned potential PET-MAD (196 atoms): 9,457 s on 16 vCPUs (AMD EPYC).", "anneals by molecular dynamics, and relaxations with a learned potential, and not DFT (164 atoms): 122 s on one shared H100.", "relaxations with a learned potential, and not DFT, 2 runs (164 to 172 atoms): 2 s each on one shared H100.", "rev-vdW-DF2 relaxation of a slab in our DFT code, 8 runs (164 to 172 atoms): 166 to 531 s each on 16 vCPUs (AMD EPYC, Intel Xeon).", "rev-vdW-DF2 single point on a slab in our DFT code, with a search for lower electronic states, 4 runs (164 to 172 atoms): 71 to 782 s each on 16 vCPUs (AMD EPYC, Intel Xeon).", "a search for a fragment's poses with the learned potential PET-MAD (116 atoms): 354 s on 16 vCPUs (AMD EPYC).", "a search for a fragment's poses among spectators with the learned potential PET-MAD (172 atoms): 1,962 s on 16 vCPUs (AMD EPYC).", "r²SCAN+rVV10 single point on a slab in our DFT code, with a search for lower electronic states, 2 runs (164 to 172 atoms): 284 to 331 s each on 16 vCPUs (AMD EPYC).", "optB88-vdW single point on a slab in our DFT code, with a search for lower electronic states, 2 runs (164 to 172 atoms): 71 to 139 s each on 16 vCPUs (AMD EPYC).", "RPBE single point on a slab in our DFT code, with a search for lower electronic states, 2 runs (164 to 172 atoms): 149 to 313 s each on 16 vCPUs (Intel Xeon).", "rev-vdW-DF2 force constants of an adsorbate by finite differences in our DFT code, 2 runs (172 atoms): 392 to 624 s each on 16 vCPUs (AMD EPYC, Intel Xeon)."]}